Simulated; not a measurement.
{"formula": "YSc2In9", "space_group": "P4/mmm", "property": "electric field gradients and quadrupole couplings", "method": {"name": "r²SCAN", "program": "dft", "known_error": "In our tests on 74 crystals, 83 quadrupole couplings of various elements lay typically 10% from the measured ones, and within 25% four times in five, though small ones can be far off."}, "notes": ["The gradients are for atoms at rest. Vzz is the tensor's principal value of largest size. A coupling is the size of eQVzz/h, for the isotope's tabulated quadrupole moment Q (Stone, IAEA, INDC(NDS)-0833, 2021). A site's number counts its element's sites in the structure's order.", "Spin–orbit coupling is left out, which can move the gradients at and beside In. In our tests it moved some heavy elements' by next to nothing, and Bi's in Bi₂Se₃ by over half."], "caution": "Some of these results are doubtful; see the notes after them.", "structure": {"cell": {"a": 4.534, "c": 13.617}, "sites": [["Y", "1a", 0, 0, 0], ["Sc", "2g", 0, 0, 0.3368], ["In", "1c", 0.5, 0.5, 0], ["In", "2e", 0, 0.5, 0.5], ["In", "2h", 0.5, 0.5, 0.3356], ["In", "4i", 0, 0.5, 0.1734]], "relaxed_in": "r²SCAN", "starting_structure": "a calculated one from the Alexandria database"}, "values": {"sites": {"Y": {"Vzz_1e21_V_per_m2": 1.22, "asymmetry": 0.0}, "Sc": {"Vzz_1e21_V_per_m2": -0.25, "asymmetry": 0.0, "isotope": "45Sc", "quadrupole_coupling_size_MHz": 1.34, "highest_NQR_line_MHz": 0.287}, "In1": {"Vzz_1e21_V_per_m2": 12.8, "asymmetry": 0.0, "Vzz_axis": "along c", "isotope": "115In", "quadrupole_coupling_size_MHz": 239, "highest_NQR_line_MHz": 39.8}, "In2": {"Vzz_1e21_V_per_m2": 11.0, "asymmetry": 0.05, "Vzz_axis": "at right angles to c", "isotope": "115In", "quadrupole_coupling_size_MHz": 205, "highest_NQR_line_MHz": 34.2}, "In3": {"Vzz_1e21_V_per_m2": 9.9, "asymmetry": 0.0, "Vzz_axis": "along c", "isotope": "115In", "quadrupole_coupling_size_MHz": 185, "highest_NQR_line_MHz": 30.8}, "In4": {"Vzz_1e21_V_per_m2": 10.9, "asymmetry": 0.03, "Vzz_axis": "at right angles to c", "isotope": "115In", "quadrupole_coupling_size_MHz": 203, "highest_NQR_line_MHz": 33.9}}}, "ground_state": {"method": "r²SCAN", "program": "dft", "energy_above_hull_meV_per_atom": 2, "magnetic_order": "none"}, "notes_on_the_results": {"notes": ["By Löwdin's projections, In1's p orbital along the axis of Vzz holds 0.55 electrons, and the two across it 0.73 each on average; In2's p orbital along the axis of Vzz holds 0.58 electrons, and the two across it 0.77 each on average; In4's p orbital along the axis of Vzz holds 0.58 electrons, and the two across it 0.75 each on average. These counts move charge from anions to cations, so they compare only between sites with like neighbours, and to about 0.03 electron. In our tests an imbalance of under 0.2 electron followed the gradient poorly.", "At Y and Sc, a coarser mesh of k-points may change the gradient by up to a quarter, or by 0.04 × 10²¹ V/m² where it is small."]}, "run_times": {"this_property": ["r²SCAN single point with electric field gradients (12 atoms, 726 k-points): 14 s on 16 vCPUs (AMD EPYC).", "r²SCAN single point with electric field gradients (12 atoms, 324 k-points): 21 s on 4 vCPUs (AMD EPYC).", "r²SCAN single point (12 atoms, 324 k-points): 27 s on 4 vCPUs (AMD EPYC).", "Together these used 6.9 vCPU-minutes."]}}